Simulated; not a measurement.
{"formula": "ScZrTi", "space_group": "Cmcm", "property": "orbital make-up of the electronic states", "method": {"name": "r²SCAN, with Löwdin's projections of the states", "program": "our DFT code", "known_error": "In our tests on 61 crystals, our DFT code and VASP agreed within 0.05 eV on a centre and 1 point on a share nine times in ten, but another choice of orbitals often changes a share by 10 to 60% of itself, and typically moves a centre by 0.1 eV, or by 0.3 for an early metal's d and 0.7 for a metal's p."}, "notes": ["Our DFT code projects the states on free atoms' orbitals, made orthogonal by Löwdin's method, and our own script averages over energy, so counts and shares are approximate.", "A shell's centre is the mean energy of the middle 80% of its filled states, over all its element's atoms, and its marks are the means around their 10% and 90% points. Its count includes its share of the bonds, so a formally empty shell has one too.", "Energies are from the Fermi level, and states are counted down to −17 eV. A shell may have gaps between its marks, so its centre is a mean and needn't be a level. Weight in a distant band can pull a mark far out, and the centre too.", "Densities of states are of both spins, and are converged to about 5%, except beside narrow peaks and in dips. Those at the Fermi level are averaged over about 0.1 eV, so beside a steep edge they take in its tail.", "The rest of the states lies in shells that aren't named, such as most elements' outer s, or in no orbital, as between the atoms. Most metals' empty p shells aren't projected on, so their neighbours' counts and shares take in part of that weight.", "The d shell of Sc is wide enough to take in part of the neighbours' states, so its weight in the filled states and at the Fermi level can be too high.", "The remaining notes are on the crystal's structure and ground state.", "r²SCAN can give a metal moments that are too large, or that the real one lacks, and can choose the wrong order."], "structure": {"cell": {"a": 4.966, "b": 15.505, "c": 3.413}, "sites": [["Sc", "4c", 0, 0.2254, 0.25], ["Zr", "4c", 0, 0.5852, 0.25], ["Ti", "4c", 0, 0.9369, 0.25]], "relaxed_in": "r²SCAN", "starting_structure": "a calculated one from the Alexandria database"}, "values": {"filled_shells": {"Sc 3d": {"electrons_per_atom": 1.9, "centre_eV": -0.92, "lower_mark_eV": -2.2, "upper_mark_eV": -0.2}, "Zr 4d": {"electrons_per_atom": 3.2, "centre_eV": -1.25, "lower_mark_eV": -2.4, "upper_mark_eV": -0.3}, "Ti 3d": {"electrons_per_atom": 2.9, "centre_eV": -1.1, "lower_mark_eV": -2.2, "upper_mark_eV": -0.3}}, "states_at_the_fermi_level_per_eV_per_atom": 1.03, "mean_states_per_eV_per_atom_in_ranges_from_the_fermi_level": {"−1.5 to 0 eV": 1.34, "−0.3 to 0 eV": 1.23, "0 to 0.3 eV": 1.02, "0 to 1.5 eV": 1.32}, "shares_at_the_fermi_level_percent": {"Sc 3d": 31, "Ti 3d": 29, "Zr 4d": 24, "the rest": 16}, "states_at_the_fermi_level_per_eV_per_atom_of_its_element": {"Sc 3d": 0.94, "Zr 4d": 0.76, "Ti 3d": 0.91}}, "ground_state": {"method": "r²SCAN", "program": "our DFT code", "energy_above_hull_meV_per_atom": 78, "magnetic_order": "antiferromagnetic"}, "notes_on_the_results": {"notes": ["Within 1.5 eV of the Fermi level the density of states, per eV and atom and averaged over about 0.1 eV, is highest (1.92) at −0.80 eV. Within 1.5 eV of the Fermi level it is lowest (0.98) at −1.05 eV.", "The remaining notes are on the crystal's structure and ground state.", "The crystal's relaxation began in space group P2_1/m with 6 atoms in the primitive cell, and ended within 0.03 Å of the higher symmetry of space group Cmcm."]}, "run_times": {"this_property": ["Our DFT code, r²SCAN single point with density of states (12 atoms, 210 k-points, 1,235-point k-mesh for the density of states, spin-polarised): 81 s on 16 vCPUs (Intel Xeon)."]}}